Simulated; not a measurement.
{"formula": "ZnSnAs2", "space_group": "P-4m2", "property": "Raman spectrum", "method": {"name": "harmonic modes at Γ, from force constants by displacements in r²SCAN+rVV10, and Born charges and Raman tensors by perturbation theory in r²SCAN, with Placzek's formula for a powder's areas at 532 nm and 300 K, off resonance", "program": "The DFT code, with our own scripts for the modes, their symmetries and their areas", "known_error": "In our tests on 40 insulators, half of 110 measured Raman lines were met within 1.4%, and nine in ten within 7%."}, "notes": ["Strongest means of largest area. Widths aren't calculated, and a narrow line may stand taller.", "Only a few kinds of bond are examined in naming a mode's motion, so it may also stretch others.", "Stability away from Γ wasn't calculated.", "The values leave out spin–orbit coupling.", "The remaining notes are on the crystal's structure and ground state.", "The ground state's two gaps alone don't show whether spin–orbit coupling has inverted the bands."], "caution": "Some of these results are doubtful; see the notes after them.", "structure": {"cell": {"a": 4.143, "c": 5.81}, "sites": [["Zn", "1a", 0, 0, 0], ["Sn", "1c", 0.5, 0.5, 0.5], ["As", "2g", 0, 0.5, 0.2244]], "relaxed_in": "r²SCAN+rVV10", "starting_structure": "a calculated one from the Materials Project"}, "values": {"lines_allowed_by_symmetry": 6, "strongest_line_cm-1": null, "strongest_line_percent_of_area": null, "strongest_line_efficiency_1e-9_per_cm_per_sr": null, "total_efficiency_1e-9_per_cm_per_sr": null, "lines": [{"frequency_cm-1": 61, "symmetry": "E", "area_percent_of_strongest": null, "kinetic_energy_and_motion": "As 39%, Zn 33%, Sn 29%"}, {"frequency_cm-1": 184, "symmetry": "B2", "area_percent_of_strongest": null, "kinetic_energy_and_motion": "Zn 78%, Sn 17%; stretches Zn–As"}, {"frequency_cm-1": 206, "symmetry": "A1", "area_percent_of_strongest": null, "kinetic_energy_and_motion": "As 100%"}, {"frequency_cm-1": 223, "symmetry": "E", "area_percent_of_strongest": null, "kinetic_energy_and_motion": "As 65%, Sn 34%; stretches Sn–As"}, {"frequency_cm-1": 237, "symmetry": "B2", "area_percent_of_strongest": null, "kinetic_energy_and_motion": "As 51%, Sn 47%; stretches Sn–As"}, {"frequency_cm-1": 238, "symmetry": "E", "area_percent_of_strongest": null, "kinetic_energy_and_motion": "As 51%, Zn 47%; stretches Zn–As"}], "optical_modes_by_where_symmetry_allows_them": {"Raman": "A1", "Raman and infrared": "2B2 + 3E"}, "mean_electronic_permittivity": null}, "ground_state": {"method": "r²SCAN+rVV10", "program": "dft", "energy_above_hull_meV_per_atom": 0, "magnetic_order": "none"}, "notes_on_the_results": {"notes": ["In r²SCAN+rVV10 the crystal has almost no gap, so any laser would be in resonance.", "In r²SCAN+rVV10 the least direct gap is only 0.15 eV, under our limit of 0.3 eV, below which the response to a field may not be converged.", "In r²SCAN+rVV10 the least direct gap is only 0.15 eV, under our limit of 0.7 eV, below which a response of third order depends strongly on the gap, and may not be converged. So the lines' areas, the permittivity and any longitudinal frequency are unsettled, and nothing that rests on them counts as a value.", "By the unsettled areas, the line of largest area, at 223 cm⁻¹ and of symmetry E, has an efficiency of 78130 × 10⁻⁹ per cm and steradian, and 33% of the area of all the transverse lines. Together, they have 238843 × 10⁻⁹ per cm and steradian.", "With a least direct gap of only 0.15 eV in r²SCAN+rVV10, the Raman strengths are rough, and in our test a gap of 1.2 eV gave ZnO the wrong strongest line. They grow fast as a gap narrows, so any error in the gap shows in them, and a laser of 2.33 eV that is near the real gap, or above it, gives other strengths, by resonance.", "Polar modes are given at their transverse frequencies, with only the Raman area that is scattered within about 15 cm⁻¹ of those. Their longitudinal and oblique waves scatter at other frequencies, up to 251 cm⁻¹, and are left out of the lines, the total and the shares.", "The remaining notes are on the crystal's structure and ground state.", "In r²SCAN+rVV10, a gap as narrow as this crystal's is often half the real one, or less."]}, "run_times": {"this_property": ["r²SCAN+rVV10 finite-difference Γ-point phonons with their ground state (4 atoms, 392 k-points): 30 s on 16 vCPUs (AMD EPYC).", "r²SCAN DFPT permittivity and Born charges with their ground state (4 atoms, 392 k-points, 4,400-point k-mesh for the density and further k-points of its own for the field's response): 63 s on 4 vCPUs (AMD EPYC).", "r²SCAN DFPT Raman tensors and χ⁽²⁾ with their ground state (4 atoms, 144 k-points, 1,568-point k-mesh for the density and further k-points of its own for the field's response): 5.1 min on 16 vCPUs (AMD EPYC).", "Together these used 94 vCPU-minutes."]}}